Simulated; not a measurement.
{"property": "adsorption energy", "adsorbate": "HCl", "adsorbate_name": "hydrogen chloride", "adsorbate_formula": "HCl", "surface": "bare TiC(100)", "series": ["Adsorption of the hydrides of Si, P, S and Cl on bare TiC(100), changing the element", "Adsorption of the hydrogen halides on bare TiC(100), changing the halogen", "Adsorption of HCl on the bare (100) faces of cubic nitrides and carbides, changing the compound"], "definition": "The energy of the slab with one adsorbate, less those of the relaxed clean slab and the free adsorbate, so that a negative one means binding. It has no zero-point, thermal or spin–orbit term.", "method": "Plane-wave PAW DFT, with a dipole correction and Gaussian smearing of 0.2 eV, extrapolated to none. r²SCAN+rVV10 relaxed the slabs at a cutoff of 570 eV with a shifted 2×2 mesh, and their energies are single points with a Γ-centred 3×3 mesh. rev-vdW-DF2, vdW-DF2 and RPBE each relaxed the lowest structure and its references again, with no search of its own (so a looser form may be lower in it) and with the slab scaled to its own lattice, at 510 eV (570 for vdW-DF2). The free adsorbate is in a box, at Γ with 0.01 eV of smearing. The DFT code's cutoffs are the middle of a smooth edge, and its single points have its search for lower electronic states. The slab's runs have no spin.", "slab": "The slab was cut from the bulk crystal, with 4 atomic layers. The lowest 2 are held at the bulk's places. Its cell has 52 Ti and 52 C, and one adsorbate on one side, which is 0.82 per nm².", "search": "The learned potential PET-MAD with D3 and another learned potential proposed poses from 208 starts and 24 further moves. DFT took a few steps in 19 trials, and went on to relax 11. The search was for the whole molecule, and didn't look for its reactions, whose products may lie much lower. Starts were put in contact, so a barrier may lie between the gas and a structure here.", "known_errors": "Against 5 measured energies of small molecules on RuO₂, IrO₂ and TiN, r²SCAN+rVV10 failed our check. It missed them by 0.47 eV on average (41% of their mean), mostly binding too strongly. The other methods' errors in the energies were 31% in rev-vdW-DF2, 17% in vdW-DF2 and 36% in RPBE. None of those adsorbates split or took the slab's atoms. Against the RPA on its own structures, on Cu, Ru, Mo and TiN, r²SCAN+rVV10 bound molecules more strongly by 0.42 eV on average (44%, in 38 cases), and atoms and radicals by 0.45 eV (12%, in 17). rev-vdW-DF2 did so by 21% and 13%. In 70 random cases, two searches that were at least as thorough as this one differed by over 0.05 eV in five (by up to 1.2 eV, or about 50%), and in a sixth only one of them found a minimum with the molecule whole. So a lower structure is missed in a few per cent or more. In 25 cases, 1.3 to 2 times the area moved the energy by 0.02 eV on average (1%), and 0.19 at most. On ten metallic faces two more held layers moved CO's and O's energies by 0.06 eV on average (2%), and by 0.13 at most.", "outcome": "No start stayed whole when DFT relaxed it, even one that began with no bond to the surface, so there is no value for the whole adsorbate. The rest is for the lowest product of those starts or of the same at other sites, which needn't be the lowest that there is.", "energy_of_that_product_eV": {"r²SCAN+rVV10": -1.62, "rev-vdW-DF2": -1.47, "vdW-DF2": -1.8, "RPBE": -1.17}, "agreement": "The 4 functionals agree on the sign. They span 0.63 eV, or 39% of r²SCAN+rVV10's value.", "in_r²SCAN+rVV10": {"geometry": {"about": "A bond here is a distance within 0.4 Å of the sum of two covalent radii, or 0.3 Å with H.", "binding": "It is split into Cl (bonded to the surface's Ti) and H (bonded to the surface's C). Within the adsorbate 1 Cl–H bond opened. Within the slab 4 Ti–C bonds opened and 1 Ti–C and 1 C–C bonds formed.", "bonds_to_the_surface": {"adsorbate Cl to surface Ti (which had 5 C among its neighbours)": {"ang": [2.53, 2.58, 2.69, 2.76], "bond_index_ICOBI": [0.29, 0.26, 0.21, 0.17]}, "adsorbate H to surface C (which had bonds to 5 Ti)": {"ang": [1.09], "bond_index_ICOBI": [0.89]}}, "height_of_its_lowest_Cl_over_the_outermost_C_and_Ti_ang": 1.2, "largest_move_in_the_slab_but_for_H_ang": {"C": 3.11}, "shortest_distance_to_its_periodic_images_ang": 8.81}, "rVV10's_term_within_the_whole_eV": -0.14, "bader_charges_e": {"net_on_the_adsorbate's_atoms": -0.73, "at_its_closest_bonds_before_and_after": {"adsorbate H": [0.29, 0.05], "surface C (which had bonds to 5 Ti)": [-1.74, -0.51], "adsorbate Cl": [-0.29, -0.79], "surface Ti (which had 5 C among its neighbours)": [1.78, 1.74]}}, "dipole_of_the_free_adsorbate_debye": 1.12, "work_function_clean_and_covered_eV": [4.51, 4.22], "d_band_centre_of_the_clean_site_from_the_fermi_level_eV": {"Ti": 1.78}, "other_relaxed_structures": [{"binding": "It is split into Cl (bonded to the surface's Ti) and H (bonded to the surface's C). Within the adsorbate 1 Cl–H bond opened.", "energy_from_the_same_zero_eV": -1.28}], "structure": {"about": "In Å, from the slab's nearest atom, with z along the outward normal.", "cell_ang": [[11.016, 0.0, 0.0], [0.0, 11.016, 0.0], [0.0, 0.0, 24.0]], "adsorbate": ["Cl -2.10 -2.11 -0.06", "H -0.04 0.41 1.01"], "nearest_atoms_of_the_slab": ["C 0.00 0.00 0.00", "C -0.33 0.59 -1.18", "Ti -4.25 -2.49 -1.34", "Ti -1.55 -4.28 -1.33", "Ti -2.54 0.23 -1.33", "Ti 0.33 -1.63 -1.26", "Ti 1.91 0.97 -1.37", "C -3.70 -4.59 -1.27", "C -4.53 -0.31 -1.26", "C 0.57 -3.73 -1.24", "Ti -0.72 2.73 -1.39", "Ti -1.98 -2.02 -3.58", "C 2.30 -1.20 -1.27", "C 1.40 3.06 -1.27"]}}, "as_the_other_functionals_relaxed_it": {"rev-vdW-DF2": {"lattice_longer_by_percent": 0.0, "bond_from_its_Cl_to_Ti_ang": 2.54}, "vdW-DF2": {"lattice_longer_by_percent": 2.0, "bond_from_its_Cl_to_Ti_ang": 2.59}, "RPBE": {"lattice_longer_by_percent": 0.9, "bond_from_its_Cl_to_Ti_ang": 2.58}}, "orbital_levels_from_the_vacuum_eV": {"about": "An empty level within 1.2 eV of the vacuum is left out.", "r²SCAN+rVV10": {"free_adsorbate": {"highest_filled": -8.34}}}, "runs_below": "They are those on the slab with its adsorbate, and any that ran out of memory. The references' had like inputs, and are left out with their warnings. The first steps were stopped after six on purpose, which the DFT code can call a failure.", "run_times": ["relaxations with a learned potential, and not DFT (106 atoms): 8 s on one shared H100.", "search for poses with the learned potential PET-MAD-S 1.6.0 and D3 (106 atoms): 396 s on 16 vCPUs (Intel Xeon).", "r²SCAN+rVV10 first steps from several poses in the DFT code, 5 runs (106 atoms): 488 to 940 s each on 8 vCPUs (AMD EPYC, Intel Xeon).", "r²SCAN+rVV10 relaxation, 10 runs (106 atoms): 212 to 1,120 s each on 8 vCPUs (AMD EPYC, Intel Xeon).", "run in the DFT code that needed more memory, 2 runs: 390 to 790 s each on 8 vCPUs (AMD EPYC).", "r²SCAN+rVV10 single point (106 atoms): 510 s on 16 vCPUs (AMD EPYC).", "r²SCAN+rVV10 single point (106 atoms): 527 s on 8 vCPUs (AMD EPYC).", "rev-vdW-DF2 relaxation (106 atoms): 155 s on 8 vCPUs (AMD EPYC).", "rev-vdW-DF2 single point (106 atoms): 165 s on 8 vCPUs (AMD EPYC).", "vdW-DF2 relaxation (106 atoms): 425 s on 8 vCPUs (AMD EPYC).", "vdW-DF2 single point (106 atoms): 201 s on 8 vCPUs (AMD EPYC).", "RPBE relaxation (106 atoms): 206 s on 8 vCPUs (Intel Xeon).", "RPBE single point (106 atoms): 82 s on 8 vCPUs (AMD EPYC)."]}